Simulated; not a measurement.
{"formula": "CuCd2GaSe4", "space_group": "I-42m", "property": "lattice thermal conductivity", "of": {"temperature_K": 300}, "method": {"name": "the phonons' Boltzmann equation with three-phonon, four-phonon and isotope scattering, and wave-like tunnelling between branches, on forces from r²SCAN+rVV10", "program": "The DFT code, phono3py 4.13 and FourPhonon 1.3, with our own scripts for the force constants", "known_error": "In our test of r²SCAN near 300 K on 44 crystals that are bonded in three dimensions, it lay typically 13% above single crystals' measured values and 50% above polycrystals', and one in ten was off by a factor of 2."}, "notes": ["The crystal is taken as perfectly ordered, and any mixing of its elements on one kind of site, as in a solid solution, would usually lower the conductivity, and greatly if their masses differ widely.", "The conductivity is a mean over directions, for the perfect lattice as it is at 0 K, whether or not that survives to this temperature.", "The force constants were fitted to the forces in 140 randomly displaced supercells, with Born charges found by perturbation theory with r²SCAN.", "The strongest bonds set the cubic forces' share, which says little of a loosely held atom.", "The carriers' medians are weighted by the heat that each mode carries, and that of the free path needn't be the product of the other two. These medians follow whichever modes still carry the heat, so more scattering can raise them.", "Branches are counted from the lowest at each wavevector.", "The phonons' mesh has 1,210 wavevectors, and a listed mode's share of the heat is that of all its equivalent wavevectors together. The modes nearest Γ also stand for the longer waves that the mesh misses, so their shares, and those of the lowest frequencies, depend on the mesh. The four-phonon rates are sampled at random, so the lifetime and share of a mode that is scattered mostly that way can be far off.", "Tunnelling between branches is in the conductivity, and is left out of the shares of the heat and of the medians.", "The grains' walls are taken to scatter every phonon. The values by axis within one grain have the bulk crystal's tunnelling.", "Wavevectors q are in the reciprocal axes of the conventional cell.", "The remaining notes are on the crystal's structure and ground state.", "r²SCAN+rVV10 puts Cu's and Ag's filled d levels too high, so such a compound's gap is typically 0.6 to 1.1 eV too narrow, and can close."], "caution": "Some of these results are doubtful; see the notes after them.", "values": {"conductivity_W_per_m_K": 3.7, "conductivity_by_axis_W_per_m_K": {"a": 3.9, "b": 3.9, "c": 3.3}, "isotopically_pure_conductivity_W_per_m_K": 3.7, "conductivity_in_100_nm_grains_W_per_m_K": 1.9, "conductivity_by_axis_within_one_100_nm_grain_W_per_m_K": {"a": 2.1, "b": 2.1, "c": 1.6}, "frequency_below_which_heat_is_carried_in_100_nm_grains_cm-1": {"50%": 36, "90%": 97}, "percent_of_heat_by_the_lowest_three_branches_in_100_nm_grains": 68, "lattice_thermal_diffusivity_mm2_per_s": 2.3, "isochoric_heat_capacity_MJ_per_m3_K": 1.6, "heat_carriers": {"median_free_path_nm": 100, "median_speed_km_per_s": 1.9, "median_lifetime_ps": 51, "percent_of_heat_capacity_that_carries_half_the_heat": 0.57}, "frequency_below_which_heat_is_carried_cm-1": {"50%": 28, "90%": 71}, "percent_of_heat_by_frequency_cm-1": {"0 to 20": 30, "20 to 30": 28, "30 to 40": 19, "40 to 50": 6, "50 to 60": 2, "60 to 70": 4, "70 to 80": 2, "80 to 90": 2, "90 to 100": 2, "over 100": 4}, "percent_of_heat_by_branch": {"1": 31, "2": 30, "3": 22, "4": 1, "5": 1, "6": 3, "7 to 24": 13}, "modes_that_carry_the_most_heat": [{"branch": 3, "at": "q = (1/11, 0, 0)", "equivalent_wavevectors": 4, "frequency_cm-1": 19, "speed_km_per_s": 3.6, "lifetime_ps": 140, "percent_of_heat": 6.5}, {"branch": 3, "at": "q = (1/11, 0, 1/5)", "equivalent_wavevectors": 8, "frequency_cm-1": 31, "speed_km_per_s": 3.8, "lifetime_ps": 48, "percent_of_heat": 4.2}, {"branch": 3, "at": "q = (0, 0, 1/5)", "equivalent_wavevectors": 2, "frequency_cm-1": 22, "speed_km_per_s": 3.8, "lifetime_ps": 140, "percent_of_heat": 4.0}, {"branch": 2, "at": "q = (1/11, 0, 0)", "equivalent_wavevectors": 4, "frequency_cm-1": 11, "speed_km_per_s": 2.2, "lifetime_ps": 240, "percent_of_heat": 3.8}, {"branch": 1, "at": "q = (1/11, 0, 0)", "equivalent_wavevectors": 4, "frequency_cm-1": 11, "speed_km_per_s": 2.0, "lifetime_ps": 210, "percent_of_heat": 2.8}, {"branch": 3, "at": "q = (1/11, 1/11, 0)", "equivalent_wavevectors": 4, "frequency_cm-1": 29, "speed_km_per_s": 3.8, "lifetime_ps": 64, "percent_of_heat": 2.7}, {"branch": 1, "at": "q = (1/11, 0, 1/5)", "equivalent_wavevectors": 8, "frequency_cm-1": 11, "speed_km_per_s": 1.5, "lifetime_ps": 200, "percent_of_heat": 2.6}, {"branch": 2, "at": "q = (1/11, 0, 1/5)", "equivalent_wavevectors": 8, "frequency_cm-1": 18, "speed_km_per_s": 2.2, "lifetime_ps": 82, "percent_of_heat": 2.4}], "heat_capacity_weighted_anharmonic_linewidth_percent_of_frequency": 2.9, "cubic_forces_at_classical_thermal_displacements_percent_of_harmonic": 22, "four_phonon_percent_of_heat_carrying_phonons_scattering": 20, "tunnelling_percent_of_conductivity": 3}, "structure": {"cell": {"a": 5.802, "c": 11.782}, "sites": [["Cu", "2a", 0, 0, 0], ["Cd", "4d", 0, 0.5, 0.25], ["Ga", "2b", 0, 0, 0.5], ["Se", "8i", 0.2499, 0.2499, 0.3895]], "relaxed_in": "r²SCAN+rVV10", "starting_structure": "a calculated one from the Materials Project"}, "ground_state": {"method": "r²SCAN+rVV10", "program": "dft", "energy_above_hull_meV_per_atom": 21, "magnetic_order": "none"}, "notes_on_the_results": {"notes": ["The conductivity would be 26% higher without four-phonon scattering, and 1% lower in the relaxation-time approximation.", "Our own correction for the longest sound waves, which phono3py's mesh samples poorly, gives 15% of the conductivity.", "Tunnelling isn't calculated again for the mean values without four-phonon scattering, with one isotope of each element and in grains, but is held at 0.11 W/(m K).", "By the fitted force constants, the lowest optical mode at Γ is 48 cm⁻¹, moving the atoms mostly perpendicular to c, with 36% of its kinetic energy on Cd, 33% on Se and 26% on Cu; and the lowest mode of the waves that double the cell, at q = (1/2, 1/2, 0), is 35 cm⁻¹, moving the atoms mostly perpendicular to c, with 68% of its kinetic energy on Cd and 32% on Se. Under 40 cm⁻¹ the fit can be off by tens of cm⁻¹, and can hide a weak instability.", "A separate calculation of its harmonic spectrum, by frozen waves, found no imaginary mode at its own wavevectors."]}, "run_times": {"this_property": ["Drawing of randomly displaced supercells: 1 s on 4 vCPUs (Intel Xeon).", "r²SCAN+rVV10 single point, 116 runs: from 10 s (32 atoms, 2×2×2 k-mesh) to 29 s (40 atoms, 12 k-points) on 16 vCPUs (AMD EPYC), summing to 31 min.", "r²SCAN+rVV10 single point, 28 runs (24 atoms): from 17 s (9 k-points) to 62 s (12 k-points) on 4 vCPUs (AMD EPYC), summing to 20 min.", "r²SCAN DFPT permittivity and Born charges with their ground state (8 atoms, 200 k-points, further k-points of its own for the field's response): 41 s on 16 vCPUs (AMD EPYC).", "phono3py and FourPhonon, phonon Boltzmann transport with three-phonon scattering and randomly sampled four-phonon processes, after a fit of force constants to given forces (8 atoms, 1,210 three-phonon q-points): 2.9 min on 16 vCPUs (Intel Xeon).", "Together these used 11 vCPU-hours."]}}